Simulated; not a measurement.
{"formula": "Ce(HPO3)2", "space_group": "P-3m1", "property": "refractive index and optical absorption", "method": {"name": "r²SCAN+rVV10 by independent particles, moved to HSE06's gap, without excitons, local fields, phonons or spin–orbit coupling", "program": "dft", "known_error": "In our tests on 54 crystals with direct gaps over 1.2 eV, it missed the refractive index measured below the gap by 3% on average, while Abbe numbers were about a quarter too high, and absorption near the edge was often only half the measured."}, "notes": ["Local fields would lower the index and the absorption most for light polarised perpendicular to its layers. In our tests on four layered semiconductors, that index less the one within the layers was 0.2 to 0.6 too high, so a large birefringence may be half the real one, and a small one many times too small or of the wrong sign. r²SCAN+rVV10 misplaces the f levels of Ce, so the transitions from or to them are unreliable.", "The onsets share the error of HSE06's gap. In our three tests on gaps that end in an empty f level, HSE06 without spin–orbit coupling lay 0 to 1.1 eV above the measured optical gap.", "The remaining notes are on the crystal's structure and ground state.", "The gap in r²SCAN+rVV10 is typically 20 to 30% too narrow, by our tests."], "caution": "Some of these results are doubtful; see the notes after them.", "values": {"refractive_index_at_long_wavelengths": 1.79, "electronic_permittivity": 3.19, "refractive_index_at_589_nm": 1.85, "refractive_index_at_589_nm_by_polarisation": {"across c": 1.89, "along c": 1.75}, "birefringence_at_long_wavelengths": 0.117, "birefringence_at_589_nm": 0.142, "abbe_number": 15, "onset_of_direct_absorption_at_1_per_μm_eV": 3.41, "onset_above_band_gap_eV": 0.17, "onset_of_direct_absorption_at_10_per_μm_eV": 3.74, "direct_absorption_at_589_nm_per_μm": 0, "efficiency_of_an_ideal_solar_cell_0.5_μm_thick_by_direct_absorption_percent": 1.6}, "structure": {"cell": {"a": 5.748, "c": 5.186}, "sites": [["Ce", "1a", 0, 0, 0], ["H", "2d", "1/3", "2/3", 0.4056], ["P", "2d", "1/3", "2/3", 0.6755], ["O", "6i", 0.1867, 0.8133, 0.7616]], "relaxed_in": "r²SCAN+rVV10", "starting_structure": "a measured one from the Crystallography Open Database"}, "ground_state": {"method": "r²SCAN+rVV10", "program": "dft", "energy_above_hull_meV_per_atom": 120, "magnetic_order": "none"}, "notes_on_the_results": {"notes": ["Every transition is moved up by 1.55 eV, which makes the least direct gap 3.25 eV, as in HSE06. That is also its band gap.", "The transition across r²SCAN+rVV10's least direct gap, at Γ, is forbidden or nearly so: its Kane energy 2|p|²/m is under 0.01 eV. No transition at that point up to 3.0 eV higher has a mean Kane energy of 1 eV.", "Some polarisation reaches 1 per μm at 3.40 eV, and at 3.58 eV all of them do, a spread of 0.18 eV. By axis, it is first reached at 3.40 eV across c and 3.58 eV along c.", "Up to 10 eV, the mean ε₂, smoothed, has peaks of 2.7 at 4.0 eV, 2.6 at 4.9 eV and 3.2 at 9.3 eV.", "Spin–orbit coupling, which is left out, narrows the band gap by 0.09 eV, and may move the onsets by as much.", "The remaining notes are on the crystal's structure and ground state.", "Its volume ends 6% smaller and its cell's c ends 8% shorter than in the measured structure from which it began. The calculation leaves out thermal and zero-point expansion."]}, "run_times": {"this_property": ["HSE06 single point with band energies (11 atoms, 80 k-points, bands at 4 k-points): 35 s on 16 vCPUs (AMD EPYC).", "r²SCAN+rVV10 single point with independent-particle optics, 2 runs (11 atoms, 150 k-points): 17 s (1 k-point for the optics, 29 empty bands) and 4.8 min (45 empty bands) on 4 vCPUs (AMD EPYC).", "Together these used 30 vCPU-minutes."]}}